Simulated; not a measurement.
{"formula": "Ga2Te2Se", "space_group": "Cc", "property": "Seebeck coefficient against doping and temperature", "of": {"carriers": "electrons"}, "method": {"name": "Boltzmann equation at a constant relaxation time, on HSE06's bands with spin–orbit coupling, as our own script fitted them to its levels and r²SCAN's", "program": "The DFT code and BoltzTraP2 26.3.1", "known_error": "In our only tests with gaps over 1 eV in r²SCAN, on three oxides and TiCoSb, whose gaps reach 2.2 eV, it fell short of all 14 measured coefficients, typically by a third."}, "notes": ["BoltzTraP2 interpolated the bands from 375 k-points that symmetry leaves distinct, and misses further points near the edges by about 3 meV.", "Each mass is that of one parabolic band with as many electrons and the same conductivity or Seebeck coefficient.", "The values without an axis are for grains of all orientations side by side. In so low a symmetry the axes are the conductivity's principal ones, which are found anew at each doping and temperature.", "While one sign of carrier conducts, the coefficient depends on how the relaxation time changes with energy, and not on its length. The second set of values has scattering in proportion to the density of states, which in doped crystals missed measurements by more, nearly always falling short, and sometimes had the wrong sign.", "Doping only moves the Fermi level in the static crystal's bands, which is crude at 10²¹ per cm³. Phonon drag and polarons are left out, and whether the crystal can be so doped or so heated isn't calculated.", "The remaining notes are on the crystal's structure and ground state.", "The gap in r²SCAN+rVV10 is typically 20 to 30% too narrow, by our tests.", "With spin–orbit coupling a gap in r²SCAN+rVV10 is usually too narrow, so it needn't be nearer the real one than the gap without."], "caution": "Some of these results are doubtful; see the notes after them.", "structure": {"cell": {"a": 12.297, "b": 7.06, "c": 7.907, "beta": 120.76}, "sites": [["Ga", "4a", 0, 0.057, 0], ["Ga", "4a", 0.1551, 0.3948, 0.4973], ["Te", "4a", 0.0133, 0.4159, 0.1093], ["Te", "4a", 0.3562, 0.3877, 0.1137], ["Se", "4a", 0.1992, 0.0888, 0.6331]], "relaxed_in": "r²SCAN+rVV10", "starting_structure": "a calculated one from the Open Quantum Materials Database"}, "values": {"net_doping_per_cm3": [1e+18, 1e+19, 1e+20, 1e+21], "seebeck_coefficient_microvolt_per_K": {"300 K": [-387, -200, -110, -66], "600 K": [-557, -367, -220, -111], "900 K": [-672, -476, -295, -143]}, "seebeck_coefficient_with_scattering_by_density_of_states_microvolt_per_K": {"300 K": [-332, -144, 17, -23], "600 K": [-427, -232, -58, -23], "900 K": [-511, -314, -130, -37]}, "seebeck_coefficient_by_axis_microvolt_per_K": {"best conducting": {"300 K": [-386, -198, -116, -68], "600 K": [-563, -372, -227, -111], "900 K": [-676, -480, -298, -140]}, "second": {"300 K": [-383, -194, -94, -70], "600 K": [-539, -348, -203, -116], "900 K": [-660, -464, -286, -148]}, "third": {"300 K": [-418, -235, -142, -52], "600 K": [-600, -406, -239, -100], "900 K": [-691, -494, -305, -143]}}, "conductivity_over_relaxation_time_1e18_per_ohm_m_s": {"300 K": [0.089, 0.89, 7.3, 48], "600 K": [0.071, 0.7, 6.1, 45], "900 K": [0.054, 0.54, 5.1, 41]}, "conductivity_over_relaxation_time_by_axis_1e18_per_ohm_m_s": {"best conducting": {"300 K": [0.13, 1.3, 10, 76], "600 K": [0.1, 1.0, 9.0, 69], "900 K": [0.081, 0.8, 7.6, 62]}, "second": {"300 K": [0.12, 1.2, 8.6, 47], "600 K": [0.086, 0.84, 6.9, 45], "900 K": [0.061, 0.6, 5.5, 43]}, "third": {"300 K": [0.022, 0.23, 3.0, 22], "600 K": [0.025, 0.25, 2.5, 19], "900 K": [0.022, 0.22, 2.1, 17]}}, "undoped_seebeck_coefficient_microvolt_per_K": {"900 K": -309}, "undoped_seebeck_coefficient_with_scattering_by_density_of_states_microvolt_per_K": {"900 K": -286}, "undoped_seebeck_coefficient_by_axis_microvolt_per_K": {"best conducting": {"900 K": -600}, "second": {"900 K": -307}, "third": {"900 K": 251}}, "undoped_conductivity_over_relaxation_time_1e18_per_ohm_m_s": {"900 K": 0.00013}, "undoped_conductivity_over_relaxation_time_by_axis_1e18_per_ohm_m_s": {"best conducting": {"900 K": 0.00016}, "second": {"900 K": 0.00014}, "third": {"900 K": 8.2e-05}}, "undoped_carriers_of_each_sign_per_cm3": {"900 K": 1400000000000000.0}, "fermi_level_above_the_conduction_band_bottom_eV": {"300 K": [-0.05, 0.02, 0.14, 0.29], "600 K": [-0.18, -0.05, 0.09, 0.27], "900 K": [-0.35, -0.17, 0.02, 0.24]}, "conductivity_mass_in_electron_masses": {"300 K": [0.32, 0.32, 0.39, 0.59], "600 K": [0.4, 0.4, 0.46, 0.63], "900 K": [0.52, 0.52, 0.55, 0.69]}, "seebeck_mass_in_electron_masses": {"300 K": [0.44, 0.44, 0.88, 2.3], "600 K": [0.82, 0.86, 1.2, 2.0], "900 K": [1.3, 1.4, 1.5, 1.9]}, "highest_power_factor_over_relaxation_time_1e10_W_per_m_K2_s": {"300 K": 23, "600 K": 56, "900 K": 84}, "doping_at_that_power_factor_per_cm3": {"300 K": 6e+20, "600 K": 8e+20, "900 K": 9e+20}, "seebeck_coefficient_at_that_power_factor_microvolt_per_K": {"300 K": -83, "600 K": -126, "900 K": -153}, "with_a_coefficient_of_at_least_100_microvolt_per_K": {"highest_power_factor_over_relaxation_time_1e10_W_per_m_K2_s": {"300 K": 19}, "doping_at_that_power_factor_per_cm3": {"300 K": 3e+20}, "seebeck_coefficient_at_that_power_factor_microvolt_per_K": {"300 K": -100}}, "gap_of_these_bands_eV": 1.71}, "ground_state": {"method": "r²SCAN+rVV10", "program": "dft", "energy_above_hull_meV_per_atom": 15, "magnetic_order": "none"}, "notes_on_the_results": {"notes": ["The bands are r²SCAN's, corrected by a fit to HSE06's own levels at 37 k-points. Near the edges the fit misses a point that is left out of it by about 2 meV, on average.", "The bands have a gap of 1.71 eV, against a gap of 1.32 eV in r²SCAN with spin–orbit coupling.", "Within 0.3 eV of their bottom, the conduction bands have minima at Γ (one valley), at a point near k = (0.96, 0.35, −0.32) (4 valleys, in one spin–orbit branch, 0.14 eV higher), at a point near k = (0.96, 0.35, −0.35) (4 valleys, in one spin–orbit branch, 0.20 eV higher), at Γ (one valley, 0.22 eV higher) and further off at other points. Here k is in the reciprocal axes of the conventional cell. Valleys with a barrier of under 15 meV between them count as one. Where the coupling parts the spins, a valley that is named for a point may lie beside it.", "The undoped values hang on the gap, and the coefficient above all on the assumption that electrons and holes have the same relaxation time. At 900 K they hold only for a perfect crystal, since a real one's defects can outnumber so few carriers. At 900 K the coefficient can be tens of μV/K off, since the sums count no state over 18 kT from the Fermi level. At 300 and 600 K the gap is too wide for the sums to give them.", "The highest power factor is sought among the dopings of 10¹⁷ to 10²¹ per cm³ that give the coefficient the carriers' own sign, and leave the Fermi level within 0.5 eV of the gap. At 300 K its coefficient is under 100 μV/K in size, so the carriers' own conduction of heat would leave a poor thermoelectric."]}, "run_times": {"this_property": ["r²SCAN single point, 2 runs (10 atoms): 23 s (36 k-points) and 35 s (135 k-points) on 4 vCPUs (AMD EPYC).", "r²SCAN single point with band energies (10 atoms, 36 k-points, bands at 75 k-points): 13 s on 16 vCPUs (AMD EPYC).", "r²SCAN single point with band energies, 2 runs (10 atoms, 36 k-points): 17 s (bands at 15 k-points) and 18 s (bands at 22 k-points) on 4 vCPUs (AMD EPYC).", "r²SCAN+SOC single point with band energies, 9 runs (10 atoms, 36 k-points): from 12 s (bands at 7 k-points) to 55 s (bands at 40 k-points) on 16 vCPUs, summing to 4.7 min.", "Gaussian-process model of a hybrid's correction to the bands, 3 runs: 2 to 3 s each on 4 vCPUs (AMD EPYC), summing to 7 s.", "HSE06+SOC single point with band energies, 3 runs (10 atoms, 16 k-points, light settings): from 3.2 min (bands at 9 k-points) to 5.7 min (bands at 12 k-points) on 16 vCPUs (Intel Xeon), summing to 13 min.", "BoltzTraP2, band interpolation and Boltzmann transport (10 atoms, 16 bands, 375 irreducible k-points): 18 s on 4 vCPUs (AMD EPYC).", "BoltzTraP2, band interpolation and search for valleys (10 atoms, 16 bands, 375 irreducible k-points): 14 s on 4 vCPUs (AMD EPYC).", "Together these used 4.9 vCPU-hours."]}}